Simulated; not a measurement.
{"formula": "CeYAg2Sb4", "space_group": "P4mm", "property": "a calculation that gave no result", "of": {"calculation": "relaxation and ground state"}, "method": {"name": "r²SCAN+rVV10", "program": "dft"}, "structure": {"cell": {"a": 4.395, "c": 10.568}, "sites": [["Ce", "1a", 0, 0, 0], ["Y", "1b", 0.5, 0.5, 0.4756], ["Ag", "2c", 0.5, 0, 0.7306], ["Sb", "1a", 0, 0, 0.552], ["Sb", "1b", 0.5, 0.5, 0.9101], ["Sb", "2c", 0.5, 0, 0.2436]], "relaxed_in": null, "starting_structure": "a calculated one from the Open Quantum Materials Database"}, "notes_on_the_results": {"notes": ["The electrons settled in another state when the bands were calculated."]}, "run_times": {"relaxation_and_ground_state": ["The learned potential PET-MAD, first guess at the structure, which DFT may not use (8 atoms): 17 s on 4 vCPUs (AMD EPYC).", "r²SCAN+rVV10 single point, 3 runs (8 atoms): from 14 s (192 k-points, light settings) to 26 s (196 k-points, spin-polarised, light settings) on 4 vCPUs (Intel Xeon), summing to 59 s.", "r²SCAN+rVV10 single point, 2 runs (16 atoms, spin-polarised, light settings): 10 s (98 k-points) and 23 s (100 k-points) on 16 vCPUs.", "r²SCAN+rVV10 relaxation, 2 runs (spin-polarised): 30 s (8 atoms, 196 k-points, 5 steps) and 37 s (16 atoms, 100 k-points, 4 steps) on 16 vCPUs (Intel Xeon).", "r²SCAN+rVV10 single point, 3 runs (8 atoms, spin-polarised, light settings): from 1.8 min (200 k-points) to 2.5 min (192 k-points) on 4 vCPUs (Intel Xeon), summing to 6.2 min.", "r²SCAN+rVV10 single point, 5 runs (spin-polarised): from 42 s (16 atoms, 96 k-points, light settings) to 1.9 min (16 atoms, 128 k-points, light settings) on 16 vCPUs, summing to 6.2 min.", "r²SCAN+rVV10 relaxation, 2 runs (spin-polarised): 2.3 min (8 atoms, 432 k-points, 5 steps) and 3.8 min (16 atoms, 243 k-points, 4 steps) on 16 vCPUs (Intel Xeon).", "r²SCAN+rVV10 single point with band energies, 5 runs (16 atoms, 243 k-points, bands at 60 k-points, spin-polarised): 67 s to 8.4 min each on 16 vCPUs, summing to 28 min.", "Together these used 12 vCPU-hours."]}}